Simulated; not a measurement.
{"formula": "Am2ZrTiO6", "space_group": "I4/m", "property": "orbital make-up of the electronic states", "method": {"name": "r²SCAN+U (U = 1.4 eV on Ti), with Löwdin's projections of the states", "program": "our DFT code", "known_error": "In our tests on eleven compounds of Cr to Ni, VASP's U, which acts on other orbitals than our DFT code's, gave the d states 1 to 9 points more of the valence edge, in one made the lowest empty state another band's, and moved the d states' centre up by up to 0.4 eV and the anion's p down by up to 0.6 in the five where those were compared, while another choice of orbitals often changes a share by 10 to 60% of itself."}, "notes": ["Our DFT code projects the states on free atoms' orbitals, made orthogonal by Löwdin's method, and our own script averages over energy, so counts and shares are approximate.", "A shell's centre is the mean energy of the middle 80% of its filled states, over all its element's atoms, and its marks are the means around their 10% and 90% points. Its count includes its share of the bonds, so a formally empty shell has one too.", "What a shell has below the lowest energy that is counted, as in the 2s bands of N, O and F, is left out, so its count can be short.", "Energies are from the Fermi level, and states are counted down to −12 eV. A shell may have gaps between its marks, so its centre is a mean and needn't be a level. Weight in a distant band can pull a mark far out, and the centre too.", "The U lowers the filled states of the shell that it acts on and raises the empty ones, so these figures depend on its size.", "In reality the 5f states of Am are much changed by spin–orbit coupling and by correlation, which are left out, so their figures are only a rough guide.", "Densities of states are of both spins, and are converged to about 5%, except beside narrow peaks and in dips. Those at the Fermi level are averaged over about 0.1 eV, so beside a steep edge they take in its tail.", "The rest of the states lies in shells that aren't named, such as most elements' outer s, or in no orbital, as between the atoms. Most metals' empty p shells aren't projected on, so their neighbours' counts and shares take in part of that weight.", "The d shell of Am is wide enough to take in part of the neighbours' states, so its weight in the filled states and at the Fermi level can be too high.", "The remaining notes are on the crystal's structure and ground state.", "Nearly all the compounds of Am from which the hull is built are copies of like elements' compounds, so a missing competing phase is likelier than usual.", "A partly filled 5f shell has several states in r²SCAN, and a calculation can end in one that is up to 0.1 eV per atom above the lowest, with another gap and another ranking of the magnetic orders. In our tests against measurement, r²SCAN bound trivalent americium too weakly, by about 0.8 eV for each Am atom, and tetravalent by 0.4. So it can make americium divalent where it really isn't.", "The ground state's moments on americium are the spins alone, without the orbital moments that spin–orbit coupling brings. In trivalent americium, the usual kind, the orbital moment cancels the spin, so americium may really have no moment.", "r²SCAN puts the filled 5f levels of americium too high and the empty ones too low, which can close a gap, and then makes its magnetic order unreliable.", "r²SCAN+U can choose the wrong magnetic order, or give one to a crystal that really has none."], "caution": "Some of these results are doubtful; see the notes after them.", "values": {"filled_shells": {"Am 6d": {"electrons_per_atom": 0.9, "centre_eV": -5.79, "lower_mark_eV": -7.2, "upper_mark_eV": -3.0}, "Am 5f": {"electrons_per_atom": 6.8, "centre_eV": -0.39, "lower_mark_eV": -0.9, "upper_mark_eV": -0.2}, "Zr 4d": {"electrons_per_atom": 1.8, "centre_eV": -6.36, "lower_mark_eV": -7.4, "upper_mark_eV": -3.3}, "Ti 3d": {"electrons_per_atom": 2.0, "centre_eV": -5.68, "lower_mark_eV": -7.3, "upper_mark_eV": -0.6}, "O 2p": {"electrons_per_atom": 4.9, "centre_eV": -5.48, "lower_mark_eV": -7.1, "upper_mark_eV": -4.1}}, "states_at_the_fermi_level_per_eV_per_atom": 0.081, "mean_states_per_eV_per_atom_in_ranges_from_the_fermi_level": {"−1.5 to 0 eV": 0.93, "−0.3 to 0 eV": 1.39, "0 to 0.3 eV": 0.082, "0 to 1.5 eV": 0.4}, "shares_at_the_fermi_level_percent": {"Am 5f": 88, "O 2p": 6, "Ti 3d": 3, "Am 6d": 1, "Zr 4d": 1, "the rest": 1}, "states_at_the_fermi_level_per_eV_per_atom_of_its_element": {"Am 6d": 0.005, "Am 5f": 0.36, "Zr 4d": 0.008, "Ti 3d": 0.022, "O 2p": 0.008}}, "structure": {"cell": {"a": 5.618, "c": 8.156}, "sites": [["Am", "4d", 0, 0.5, 0.25], ["Zr", "2a", 0, 0, 0], ["Ti", "2b", 0, 0, 0.5], ["O", "4e", 0, 0, 0.256], ["O", "8h", 0.1992, 0.3145, 0]], "relaxed_in": "r²SCAN+U (U = 1.4 eV on Ti)", "starting_structure": "a guess, made by putting other elements into another crystal's structure, with its cell estimated from like compounds, by learned potentials and a fit to DFT's volumes"}, "ground_state": {"method": "r²SCAN+U", "program": "our DFT code", "energy_above_hull_meV_per_atom": 27, "magnetic_order": "ferromagnetic", "kind_of_order_is_decided_in_this_method": false}, "notes_on_the_results": {"notes": ["Averaged over about 0.1 eV, the curve that gives the ranges' means has 0.230 at its own Fermi level, so the figures at the Fermi level depend much on how the states are smeared and sampled.", "Within 1.5 eV of the Fermi level the density of states, per eV and atom and averaged over about 0.1 eV, is highest (3.24) at −0.40 eV. It stays above half of that from −0.58 to −0.18 eV. Unaveraged, it is under 0.002, as in a gap or a very light band, from about −3.79 to −1.04 eV.", "The remaining notes are on the crystal's structure and ground state.", "The magnetic order is undecided, since the lowest states are too close to rank with confidence.", "The gap depends on the order: in r²SCAN+U and on the same k-points, another state, with opposed spins and no net moment, has a gap of 0.21 eV.", "The electrons with a U may settle in several states, and this is the lowest that a search found in this cell.", "The crystal comes out as a metal with its U, which suits insulators: a U favours moments, and an order of charges or orbitals that would open a gap can be missed.", "Spin–orbit coupling takes the ground state's density of states at the Fermi level from 0.08 to 0.22 per eV per atom."]}, "run_times": {"this_property": ["Our DFT code, r²SCAN+U single point with density of states (10 atoms, 9×9×9 k-mesh, 16×16×16 k-mesh for the density of states, spin-polarised): 54 s on 16 vCPUs (Intel Xeon)."]}}